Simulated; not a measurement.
{"formula": "Pd12Cu3Au", "space_group": "P4/mmm", "property": "relaxed structure and formation energy", "method": {"name": "r²SCAN", "program": "dft", "known_error": "On alloys and other crystals with few anions or none in our tests, it missed measured formation enthalpies by 0.05 eV per atom and volumes by 1.5% on average. Its competing phases and elements may have used any of our builds. Put on one zero, their energies agreed within 0.13 meV per atom in nine of ten, but about one magnetic run in fifty ended in another state."}, "notes": ["A learned potential took the relaxation's first steps, and DFT finished it. No distortion of lower symmetry was looked for, except any that an order of spins or orbitals brings, so the crystal may be unstable against one.", "The values with spin–orbit coupling rest on a further run, with no atom moved. All the others leave it out.", "The hull is built from a list of measured and predicted phases of these elements, in the same method. Most of those were relaxed by a learned potential and then loosely by DFT, which in a few left the potential's cell as it was.", "In our tests the cohesive energies of 22 transition metals missed by 0.4 eV per atom on average, and a compound carries its elements' errors in proportion.", "The states at the Fermi level are averaged over about 0.1 eV.", "A label such as Pd1 counts that element's sites, in the structure's order.", "The formation energy is relative to fcc Pd (ferromagnetic in r²SCAN, unlike the real metal; the moments lower that metal by about 10 meV per Pd atom), fcc Cu and fcc Au.", "Our list of phases has no other structure of this formula, so none was compared."], "structure": {"cell": {"a": 3.873, "c": 15.454}, "sites": [["Pd", "1a", 0, 0, 0], ["Pd", "1b", 0, 0, 0.5], ["Pd", "2g", 0, 0, 0.2445], ["Pd", "4i", 0, 0.5, 0.1224], ["Pd", "4i", 0, 0.5, 0.367], ["Cu", "1c", 0.5, 0.5, 0], ["Cu", "2h", 0.5, 0.5, 0.245], ["Au", "1d", 0.5, 0.5, 0.5]], "relaxed_in": "r²SCAN", "before_relaxation": {"source": "a calculated one from the Alexandria database", "space_group": "P4/mmm", "cell": {"a": 3.922, "c": 15.633}, "sites": [["Pd", "1a", 0, 0, 0], ["Pd", "1b", 0, 0, 0.5], ["Pd", "2g", 0, 0, 0.2449], ["Pd", "4i", 0, 0.5, 0.1225], ["Pd", "4i", 0, 0.5, 0.3674], ["Cu", "1c", 0.5, 0.5, 0], ["Cu", "2h", 0.5, 0.5, 0.2451], ["Au", "1d", 0.5, 0.5, 0.5]]}}, "values": {"formation_energy_eV_per_atom": -0.058, "energy_above_hull_meV_per_atom": 2, "cohesive_energy_eV_per_atom": 4.08, "band_gap_eV": 0.0, "states_at_fermi_level_per_eV_per_atom": 1.18, "unenhanced_sommerfeld_coefficient_mJ_per_K2_per_mol_of_atoms": 2.78, "density_g_per_cm3": 11.93, "volume_Å3_per_atom": 14.48, "magnetic_order": "none", "formation_energy_with_spin_orbit_eV_per_atom": -0.06, "band_gap_with_spin_orbit_eV": 0.0, "states_at_fermi_level_with_spin_orbit_per_eV_per_atom": 1.18, "dimensions_of_bonding": 3, "is_polar": false, "nearest_neighbours_Å": {"Pd–Cu": 2.7, "Pd–Pd": 2.7, "Pd–Au": 2.74}, "neighbours": {"Pd1, Pd3 and Pd4": "8 Pd at 2.70 to 2.74 Å and 4 Cu at 2.71 to 2.74 Å [cuboctahedron]", "Pd2": "4 Au at 2.74 Å and 8 Pd at 2.82 Å [cuboctahedron]", "Pd5": "2 Cu at 2.70 Å, 8 Pd (2 at 2.71, 4 at 2.74 and 2 at 2.82 Å) and 2 Au at 2.82 Å [cuboctahedron]", "Cu1 and Cu2": "12 Pd at 2.70 to 2.74 Å [cuboctahedron]", "Au": "12 Pd (4 at 2.74 and 8 at 2.82 Å) [cuboctahedron]"}, "shortest_distances_of_other_pairs_Å": {"Cu–Cu": 3.79, "Au–Au": 3.87, "Cu–Au": 3.94}, "lowest_mixture_of_other_formulas": [{"formula": "PdCu", "space_group": "Pm-3m", "share_of_atoms": 0.333, "formation_energy_eV_per_atom": -0.124, "structure_is_from": "the Materials Project"}, {"formula": "Pd12CuAu3", "space_group": "P4/mmm", "share_of_atoms": 0.333, "formation_energy_eV_per_atom": -0.057, "structure_is_from": "Alexandria"}, {"formula": "Pd", "share_of_atoms": 0.333}], "energy_above_that_mixture_meV_per_atom": 2}, "notes_on_the_results": {"notes": ["The relaxed crystal is itself among the listed phases, one from Alexandria.", "No lower state came from starting with parallel or opposed spins. The first, coarse run had moments, which died in the relaxation."]}, "run_times": {"relaxation_and_ground_state": ["The learned potential PET-MAD, first guess at the structure, which DFT may not use (16 atoms): 12 s on 4 vCPUs (AMD EPYC).", "r²SCAN single point, 14 runs (16 atoms): from 28 s (196 k-points, light settings) to 2.5 min (196 k-points, spin-polarised, light settings) on 4 vCPUs (Intel Xeon), summing to 17 min.", "r²SCAN single point (16 atoms, 864 k-points): 32 s on 16 vCPUs (Intel Xeon).", "r²SCAN relaxation, 3 runs (16 atoms): from 20 s (864 k-points, 5 steps) to 38 s (196 k-points, spin-polarised, 4 steps) on 16 vCPUs, summing to 89 s.", "r²SCAN single point with band energies (16 atoms, 196 k-points, bands at 111 k-points): 24 s on 16 vCPUs (Intel Xeon).", "r²SCAN single point with density of states (16 atoms, 98 k-points, 784-point k-mesh for the density of states): 12 s on 16 vCPUs (Intel Xeon).", "r²SCAN+SOC single point with density of states (16 atoms, 98 k-points, 784-point k-mesh for the density of states): 61 s on 16 vCPUs (Intel Xeon).", "Together these used 2.1 vCPU-hours."]}}